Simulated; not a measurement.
{"formula": "CdAlSbTe", "space_group": "R3m", "property": "Seebeck coefficient against doping and temperature", "of": {"carriers": "holes"}, "method": {"name": "Boltzmann equation at a constant relaxation time, on r²SCAN's bands with spin–orbit coupling and without rVV10", "program": "The DFT code and BoltzTraP2 26.3.1"}, "notes": ["BoltzTraP2 interpolated the bands from 243 k-points that symmetry leaves distinct, and misses further points near the edges by about 1 meV.", "Each mass is that of one parabolic band with as many holes and the same conductivity or Seebeck coefficient.", "The values without an axis are for grains of all orientations side by side.", "While one sign of carrier conducts, the coefficient depends on how the relaxation time changes with energy, and not on its length. The second set of values has scattering in proportion to the density of states, which in doped crystals missed measurements by more, nearly always falling short, and sometimes had the wrong sign.", "Doping only moves the Fermi level in the static crystal's bands, which is crude at 10²¹ per cm³. Phonon drag and polarons are left out, and whether the crystal can be so doped or so heated isn't calculated.", "The remaining notes are on the crystal's structure and ground state.", "The gap in r²SCAN+rVV10 is typically 20 to 30% too narrow, by our tests.", "With spin–orbit coupling a gap in r²SCAN+rVV10 is usually too narrow, so it needn't be nearer the real one than the gap without."], "caution": "Some of these results are doubtful; see the notes after them.", "structure": {"cell": {"a": 4.44, "c": 22.177}, "sites": [["Cd", "3a", 0, 0, 0], ["Al", "3a", 0, 0, 0.4946], ["Sb", "3a", 0, 0, 0.1249], ["Te", "3a", 0, 0, 0.614]], "relaxed_in": "r²SCAN+rVV10", "starting_structure": "a calculated one from the Materials Project"}, "values": {"net_doping_per_cm3": [1e+18, 1e+19, 1e+20, 1e+21], "seebeck_coefficient_microvolt_per_K": {"300 K": [362, 189, 94, 29], "600 K": [510, 320, 166, 59], "900 K": [594, 398, 220, 88]}, "seebeck_coefficient_with_scattering_by_density_of_states_microvolt_per_K": {"300 K": [272, 99, 36, 9], "600 K": [395, 206, 78, 19], "900 K": [476, 283, 123, 32]}, "seebeck_coefficient_by_axis_microvolt_per_K": {"a": {"300 K": [355, 181, 88, 29], "600 K": [499, 309, 159, 57], "900 K": [585, 390, 215, 85]}, "c": {"300 K": [420, 244, 118, 30], "600 K": [562, 367, 188, 62], "900 K": [626, 429, 239, 94]}}, "conductivity_over_relaxation_time_1e18_per_ohm_m_s": {"300 K": [0.081, 0.71, 5.2, 40], "600 K": [0.059, 0.57, 5.0, 39], "900 K": [0.051, 0.51, 4.7, 38]}, "conductivity_over_relaxation_time_by_axis_1e18_per_ohm_m_s": {"a": {"300 K": [0.11, 0.93, 6.1, 44], "600 K": [0.073, 0.7, 5.8, 43], "900 K": [0.06, 0.59, 5.4, 42]}, "c": {"300 K": [0.027, 0.28, 3.4, 31], "600 K": [0.032, 0.32, 3.5, 31], "900 K": [0.033, 0.33, 3.4, 30]}}, "undoped_seebeck_coefficient_microvolt_per_K": {"900 K": -420}, "undoped_seebeck_coefficient_with_scattering_by_density_of_states_microvolt_per_K": {"900 K": -680}, "undoped_seebeck_coefficient_by_axis_microvolt_per_K": {"a": {"900 K": -414}, "c": {"900 K": -441}}, "undoped_conductivity_over_relaxation_time_1e18_per_ohm_m_s": {"900 K": 0.0012}, "undoped_conductivity_over_relaxation_time_by_axis_1e18_per_ohm_m_s": {"a": {"900 K": 0.0014}, "c": {"900 K": 0.00085}}, "undoped_carriers_of_each_sign_per_cm3": {"900 K": 6300000000000000.0}, "fermi_level_below_the_valence_band_top_eV": {"300 K": [-0.04, 0.03, 0.14, 0.43], "600 K": [-0.16, -0.04, 0.12, 0.42], "900 K": [-0.31, -0.13, 0.07, 0.4]}, "conductivity_mass_in_electron_masses": {"300 K": [0.35, 0.4, 0.54, 0.7], "600 K": [0.48, 0.49, 0.56, 0.72], "900 K": [0.55, 0.56, 0.6, 0.74]}, "seebeck_mass_in_electron_masses": {"300 K": [0.36, 0.41, 0.72, 0.98], "600 K": [0.57, 0.6, 0.76, 1.0], "900 K": [0.73, 0.74, 0.82, 1.0]}, "highest_power_factor_over_relaxation_time_1e10_W_per_m_K2_s": {"300 K": 4.9, "600 K": 16, "900 K": 30}, "doping_at_that_power_factor_per_cm3": {"300 K": 2e+20, "600 K": 3e+20, "900 K": 5e+20}, "seebeck_coefficient_at_that_power_factor_microvolt_per_K": {"300 K": 73, "600 K": 107, "900 K": 120}, "with_a_coefficient_of_at_least_100_microvolt_per_K": {"highest_power_factor_over_relaxation_time_1e10_W_per_m_K2_s": {"300 K": 4.4}, "doping_at_that_power_factor_per_cm3": {"300 K": 8e+19}, "seebeck_coefficient_at_that_power_factor_microvolt_per_K": {"300 K": 100}}, "gap_of_these_bands_eV": 1.29}, "ground_state": {"method": "r²SCAN+rVV10", "program": "dft", "energy_above_hull_meV_per_atom": 15, "magnetic_order": "none"}, "notes_on_the_results": {"notes": ["The bands have a gap of 1.29 eV, against a gap of 1.52 eV without spin–orbit coupling.", "Within 0.3 eV of their top, the valence bands have maxima at Γ (one valley) and at Γ (one valley, 0.12 eV lower).", "The undoped values hang on the gap, and the coefficient above all on the assumption that electrons and holes have the same relaxation time. At 900 K they hold only for a perfect crystal, since a real one's defects can outnumber so few carriers. At 300 and 600 K the gap is too wide for the sums to give them.", "The highest power factor is sought among the dopings of 10¹⁷ to 10²¹ per cm³ that give the coefficient the carriers' own sign, and leave the Fermi level within 0.5 eV of the gap. At 300 K its coefficient is under 100 μV/K in size, so the carriers' own conduction of heat would leave a poor thermoelectric."], "on_the_method": {"known_error": "In our only tests with gaps over 1 eV in r²SCAN, on three oxides and TiCoSb, whose gaps reach 2.2 eV, it fell short of all 14 measured coefficients, typically by a third."}}, "run_times": {"this_property": ["r²SCAN single point, 2 runs (4 atoms): 2 s (75 k-points) and 7 s (338 k-points) on 4 vCPUs.", "r²SCAN single point with band energies, 2 runs (4 atoms, 75 k-points): 3 s (bands at 3 k-points) and 6 s (bands at 68 k-points) on 4 vCPUs (AMD EPYC).", "r²SCAN+SOC single point with band energies, 2 runs (4 atoms, 75 k-points): 15 s (bands at 18 k-points) and 24 s (bands at 42 k-points) on 4 vCPUs (AMD EPYC).", "r²SCAN+SOC single point with band energies, 2 runs (4 atoms, 75 k-points): 14 s (bands at 90 k-points) and 15 s (bands at 125 k-points) on 16 vCPUs (AMD EPYC).", "BoltzTraP2, band interpolation and Boltzmann transport (4 atoms, 14 bands, 243 irreducible k-points): 34 s on 4 vCPUs (AMD EPYC).", "BoltzTraP2, band interpolation and search for valleys (4 atoms, 14 bands, 243 irreducible k-points): 24 s on 4 vCPUs (AMD EPYC).", "Together these used 15 vCPU-minutes."]}}